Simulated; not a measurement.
{"formula": "Rb2TaTe3", "space_group": "P-1", "property": "band gap under pressure", "method": {"name": "r²SCAN+rVV10, from cells of slightly less and more volume with the shape and atoms relaxed, at 0 K", "program": "dft", "known_error": "In our tests of r²SCAN on nine mostly stiff crystals without moments, the gap's dE/d ln V was on average 1.0 eV from the measured one and its dE/dP 7 meV per GPa, though a soft crystal's error per GPa can be many times that."}, "notes": ["The slopes leave out spin–orbit coupling, which can change them.", "The remaining notes are on the crystal's structure and ground state.", "The gap in r²SCAN+rVV10 is typically 20 to 30% too narrow, by our tests."], "caution": "Some of these results are doubtful; see the notes after them.", "values": {"gap_slope_with_pressure_meV_per_GPa": -25.3, "gap_slope_with_log_volume_eV": 0.34, "least_direct_gap_slope_with_log_volume_eV": 0.97, "hydrostatic_bulk_modulus_GPa": 13.6}, "structure": {"cell": {"a": 7.656, "b": 8.093, "c": 9.313, "alpha": 73.95, "beta": 69.61, "gamma": 68.84}, "sites": [["Rb", "2i", 0.0898, 0.19, 0.1349], ["Rb", "2i", 0.375, 0.5383, 0.3046], ["Ta", "2i", 0.3799, 0.0485, 0.6591], ["Te", "2i", 0.1425, 0.3663, 0.7126], ["Te", "2i", 0.2644, 0.9136, 0.4873], ["Te", "2i", 0.3913, 0.8195, 0.918]], "relaxed_in": "r²SCAN+rVV10", "starting_structure": "a calculated one from the Open Quantum Materials Database"}, "ground_state": {"method": "r²SCAN+rVV10", "program": "dft", "energy_above_hull_meV_per_atom": 44, "band_gap_eV": 1.27, "band_gap_with_spin_orbit_eV": 1.25, "magnetic_order": "none"}, "notes_on_the_results": {"notes": ["With 2% less and more volume (steps of 0.02 in ln V), and the shape and atoms relaxed, the pressure changes by +0.29 and −0.26 GPa, which is a bulk modulus of 13.6 GPa. Each 1% of volume changes a by 0.48%, b by 0.42% and c by 0.28%, and the angles too.", "The r²SCAN+rVV10 gap changes by −7 meV when squeezed and by +7 meV when stretched, so dE/d ln V is 0.34 eV and dE/dP is −25.3 meV per GPa.", "The least direct gap changes by −19 meV when squeezed and by +19 meV when stretched, so its dE/d ln V is 0.97 eV and its dE/dP is −71.0 meV per GPa.", "A slope of under 1 eV in the volume is within the method's error, so even its sign is unsure."]}, "run_times": {"this_property": ["r²SCAN+rVV10 relaxation in a fixed cell, 11 runs (12 atoms, 80 k-points): from 8 s (1 step) to 73 s (5 steps) on 16 vCPUs, summing to 4.5 min.", "r²SCAN+rVV10 single point with band energies, 3 runs (12 atoms, 3×3×3 k-mesh, bands at 53 k-points): 6 to 15 s each on 16 vCPUs, summing to 29 s.", "Together these used 80 vCPU-minutes."]}}